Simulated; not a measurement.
{"material": "amorphous Zr₈₀Te₂₀ oxide", "family": "optical oxide films and glasses", "design": {"base": "Zr", "second": "Te", "second_percent": 20, "third": null, "third_percent": 0, "fourth": null, "fourth_percent": 0}, "nominal_atomic_percent": {"O": 66.67, "Te": 6.67, "Zr": 26.67}, "method": "One cell of this glass, which learned potentials quenched from the melt and DFT then relaxed. One cell's values scatter about the glass's. Springs kept the hot anions from pairing. So fast a quench leaves more disorder than a real glass has, and the composition may really crystallise or unmix. VASP then calculated the cells in r²SCAN+rVV10 at one k-point, without spin. A cell counts as relaxed if no force is over 0.15 eV/Å. A learned potential proposes how the ions follow a strain or a field, and directions in which it slides are pinned. That can leave one cell's modulus a fifth too high. The moduli are Voigt's averages, an upper bound. Neighbours are counted within 1.32 times the cation's usual distance to its three nearest anions, and their means are over the cations. The mean bond length averages each kind of bond's median. The formation energy is from the elements' crystals and molecules, whose runs had their own cutoff and k-meshes, with no correction. The electrons' responses are plain r²SCAN's. The spectrum is of independent electrons on a finer mesh, with the empty bands raised by HSE06's shift. Tauc's line is fitted where α is 30,000 to 200,000 per cm, and no gap is given where it ends well below the cells' lowest transitions. The index is at 633 nm, from ε∞ in a finite field, with that spectrum's dispersion.", "check_against_measurements": {"summary": "Against measurements on dense films and bulk glasses of oxides and oxynitrides, this method's mean error, and its root-mean-square error in a change, were: density 1% low and 5% (45 cases); Young's modulus 18% low and 21% (29 cases); index 1% high and 3% (34 cases); dielectric constant κ 3% low and 37% (76 cases); Tauc gap 13% low and 23% (31 cases, and 1 with no value). Over amorphous materials of all sorts, they were 1% high and 2% for 50 bond lengths, and 1% high and 13% for 53 coordination numbers. No formation energy or thermal conductivity was compared.", "properties": {"density": {"bar": "met", "least_change_taken_as_resolved": "12%"}, "Young's modulus": {"bar": "missed, with an error in a change of 21% (23% among films), against a bar of 11% and 64% for predicting no change", "least_change_taken_as_resolved": "26%"}, "refractive index": {"bar": "missed, with an error in a change of 4.1% among films, against a bar of 3.5% and 19% for predicting no change", "least_change_taken_as_resolved": "7%"}, "dielectric constant κ": {"bar": "missed, with an error in a change of 37% (45% among films), against a bar of 15% and 90% for predicting no change", "least_change_taken_as_resolved": "57%"}, "Tauc gap": {"bar": "missed, with an error in a change of 23%, against a bar of 9% and 39% for predicting no change", "least_change_taken_as_resolved": "26%"}, "mean bond length": {"bar": "missed, with an error in a change of 2.7% among films, against a bar of 2% and 22% for predicting no change", "least_change_taken_as_resolved": "4%"}, "mean coordination number": {"bar": "missed, with an error in a change of 13% (15% among films), against a bar of 10% and 69% for predicting no change", "least_change_taken_as_resolved": "17%"}}}, "caution": "Some of these results are doubtful; see the notes after them.", "atoms_in_the_cell": {"O": 68, "Te": 7, "Zr": 27}, "density_g_per_cm3": 5.365, "youngs_modulus_gpa": 96.7, "mean_coordination": 5.971, "mean_bond_length_angstrom": 2.106, "formation_energy_ev_per_atom": -3.108, "bulk_modulus_gpa": 91.478, "shear_modulus_gpa": 36.523, "failures": [], "structure_from_the_learned_potential": {"cubic_cell_side_angstrom": 11.128, "positions_angstrom": {"O": [[7.042, 6.095, 11.043], [3.325, 1.978, 8.547], [2.981, 7.646, 7.099], [0.007, 9.464, 4.311], [6.914, 5.645, 4.844], [1.374, 7.466, 2.014], [8.755, 3.691, 4.17], [6.086, 2.375, 4.003], [6.101, 10.197, 7.676], [7.404, 9.415, 0.923], [8.375, 8.532, 7.147], [10.893, 1.435, 5.194], [1.313, 5.542, 0.311], [8.317, 8.636, 9.769], [9.346, 2.84, 6.831], [2.853, 6.579, 4.75], [11.062, 8.993, 9.489], [5.447, 8.051, 6.265], [6.34, 1.094, 10.108], [0.771, 0.186, 8.948], [2.707, 9.074, 3.458], [5.723, 10.156, 4.715], [8.357, 9.572, 3.563], [9.93, 6.713, 10.386], [1.495, 0.25, 3.101], [1.477, 9.683, 0.392], [1.611, 4.08, 5.101], [2.345, 2.634, 2.256], [0.888, 4.24, 9.078], [7.423, 7.278, 2.384], [5.016, 7.813, 3.585], [7.822, 2.803, 0.65], [2.81, 1.4, 5.21], [8.503, 0.43, 8.483], [4.675, 9.254, 1.523], [3.067, 9.42, 8.954], [8.396, 10.956, 5.837], [7.016, 0.55, 2.353], [4.931, 2.665, 6.528], [8.592, 5.952, 7.889], [11.013, 7.987, 6.961], [3.895, 3.727, 3.887], [6.966, 3.031, 8.303], [0.583, 1.509, 0.133], [8.931, 0.156, 10.942], [10.199, 8.478, 1.153], [8.649, 4.209, 9.692], [0.183, 3.565, 3.086], [2.511, 9.891, 6.159], [9.475, 1.571, 2.591], [10.682, 4.955, 6.432], [3.561, 0.646, 11.069], [10.759, 10.863, 1.66], [6.121, 5.102, 7.126], [8.659, 7.345, 5.01], [3.071, 4.82, 7.182], [11.045, 10.455, 6.685], [0.987, 2.266, 7.337], [7.15, 4.618, 2.45], [4.256, 5.74, 1.686], [5.445, 4.126, 10.219], [6.105, 7.041, 8.573], [2.738, 3.339, 10.598], [10.243, 2.279, 9.171], [1.295, 6.87, 9.138], [3.069, 7.743, 0.056], [5.44, 9.416, 9.962], [5.085, 2.807, 1.415]], "Te": [[1.906, 6.054, 6.364], [6.533, 0.072, 6.083], [8.264, 5.858, 3.549], [6.623, 3.399, 6.414], [4.403, 2.041, 3.092], [2.089, 4.308, 3.177], [2.352, 5.272, 9.905]], "Zr": [[8.212, 2.183, 9.955], [6.342, 9.11, 2.812], [10.187, 1.047, 7.4], [10.971, 10.714, 10.683], [1.303, 0.076, 5.099], [3.478, 7.554, 2.046], [7.246, 10.385, 9.761], [10.087, 4.229, 8.211], [4.513, 2.171, 10.29], [8.716, 10.777, 1.955], [2.908, 2.771, 6.621], [7.151, 6.914, 6.495], [1.339, 9.21, 7.808], [0.839, 9.362, 2.506], [6.896, 5.153, 9.161], [3.726, 8.441, 5.109], [7.694, 2.534, 2.647], [4.822, 8.493, 8.195], [9.686, 7.672, 8.502], [0.711, 7.52, 11.097], [8.434, 7.62, 0.422], [1.4, 2.172, 9.438], [5.795, 4.814, 1.008], [0.401, 1.658, 2.132], [10.499, 3.436, 5.102], [3.619, 9.777, 10.925], [9.468, 9.157, 5.433]]}}, "structure_relaxed_by_dft": {"cubic_cell_side_angstrom": 11.122, "positions_angstrom": {"O": [[7.044, 6.071, 11.052], [3.314, 1.994, 8.516], [2.952, 7.629, 7.07], [0.031, 9.44, 4.311], [6.912, 5.647, 4.829], [1.398, 7.464, 2.016], [8.739, 3.633, 4.183], [6.04, 2.371, 3.987], [6.119, 10.187, 7.696], [7.406, 9.404, 0.933], [8.355, 8.521, 7.138], [10.884, 1.408, 5.189], [1.337, 5.55, 0.281], [8.304, 8.621, 9.778], [9.325, 2.825, 6.838], [2.911, 6.578, 4.713], [11.028, 9.001, 9.48], [5.458, 8.046, 6.28], [6.335, 1.091, 10.119], [0.787, 0.196, 8.936], [2.714, 9.084, 3.472], [5.751, 10.173, 4.766], [8.393, 9.556, 3.576], [9.923, 6.697, 10.381], [1.497, 0.246, 3.093], [1.476, 9.678, 0.382], [1.604, 4.08, 5.054], [2.317, 2.636, 2.229], [0.887, 4.259, 9.066], [7.439, 7.282, 2.402], [5.039, 7.864, 3.586], [7.811, 2.764, 0.679], [2.788, 1.413, 5.195], [8.491, 0.429, 8.484], [4.67, 9.303, 1.531], [3.071, 9.403, 8.954], [8.439, 10.939, 5.869], [6.985, 0.478, 2.416], [4.896, 2.724, 6.49], [8.591, 5.943, 7.891], [10.984, 7.975, 6.957], [3.866, 3.723, 3.83], [6.898, 3.01, 8.307], [0.574, 1.525, 0.128], [8.926, 0.159, 10.94], [10.2, 8.458, 1.17], [8.627, 4.183, 9.681], [0.164, 3.56, 3.071], [2.533, 9.892, 6.17], [9.457, 1.535, 2.597], [10.656, 4.936, 6.42], [3.512, 0.673, 11.009], [10.76, 10.845, 1.641], [6.12, 5.101, 7.121], [8.682, 7.306, 5.006], [3.014, 4.842, 7.16], [11.071, 10.434, 6.685], [0.963, 2.284, 7.318], [7.159, 4.604, 2.46], [4.253, 5.742, 1.697], [5.439, 4.127, 10.227], [6.12, 7.036, 8.583], [2.747, 3.371, 10.559], [10.246, 2.274, 9.168], [1.287, 6.91, 9.127], [3.098, 7.749, 0.068], [5.435, 9.406, 9.964], [5.074, 2.792, 1.409]], "Te": [[1.9, 6.072, 6.284], [6.582, 0.076, 6.124], [8.257, 5.871, 3.534], [6.603, 3.395, 6.429], [4.378, 2.033, 3.074], [2.065, 4.307, 3.136], [2.353, 5.282, 9.861]], "Zr": [[8.209, 2.171, 9.967], [6.338, 9.195, 2.821], [10.179, 1.024, 7.394], [10.967, 10.72, 10.661], [1.31, 0.055, 5.1], [3.499, 7.561, 2.059], [7.24, 10.373, 9.755], [10.078, 4.223, 8.201], [4.517, 2.173, 10.242], [8.724, 10.759, 1.956], [2.877, 2.793, 6.601], [7.151, 6.905, 6.482], [1.351, 9.176, 7.822], [0.851, 9.36, 2.501], [6.886, 5.153, 9.168], [3.746, 8.454, 5.115], [7.679, 2.513, 2.679], [4.827, 8.481, 8.21], [9.666, 7.67, 8.502], [0.704, 7.515, 11.096], [8.429, 7.604, 0.439], [1.392, 2.18, 9.438], [5.786, 4.801, 1.029], [0.394, 1.653, 2.129], [10.491, 3.408, 5.099], [3.614, 9.784, 10.928], [9.486, 9.132, 5.422]]}}, "notes_on_the_results": {"known_limit": "In the comparison with measurements, five of nine films with much La or Zr had a calculated κ of 1.6 to 1.8 times the measured one, though two of LaLuO₃ had a third too little. So a rise in κ that comes from adding either may not be real. "}, "run_times": ["melt and quench on the learned potential PET-MAD-S 1.6 (with VASP's single points, to correct its pressure), 6 runs (99 to 102 atoms): 7,206 to 8,505 s each on 4 vCPUs (AMD EPYC).", "r²SCAN+rVV10 relaxation in VASP, 6 runs (99 to 102 atoms): 477 to 979 s each on 16 vCPUs (AMD EPYC, Intel Xeon).", "r²SCAN response to a field in VASP, 4 runs (99 to 102 atoms): 1,332 to 3,825 s each on 16 vCPUs (AMD EPYC, Intel Xeon).", "r²SCAN+rVV10 force constants in VASP, 4 runs (99 to 102 atoms): 451 to 708 s each on 16 vCPUs (AMD EPYC, Intel Xeon).", "r²SCAN+rVV10 elastic constants in VASP, 5 runs (99 to 102 atoms): 743 to 1,941 s each on 16 vCPUs (AMD EPYC, Intel Xeon).", "HSE06 levels in VASP, 4 runs (99 to 102 atoms): 204 to 379 s each on 16 vCPUs (AMD EPYC, Intel Xeon).", "r²SCAN optical spectrum in VASP, 4 runs (99 to 102 atoms): 691 to 1,990 s each on 16 vCPUs (AMD EPYC, Intel Xeon).", "r²SCAN+rVV10 elastic constants in VASP, with no result: 1,128 s on 16 vCPUs (AMD EPYC)."]}